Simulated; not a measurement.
{"formula": "Zn2In2Ga3", "space_group": "C2/m", "property": "electric field gradients and quadrupole couplings", "method": {"name": "r²SCAN", "program": "dft", "known_error": "In our tests on 74 crystals, 83 quadrupole couplings of various elements lay typically 10% from the measured ones, and within 25% four times in five, though small ones can be far off."}, "notes": ["The gradients are for atoms at rest. Vzz is the tensor's principal value of largest size. A coupling is the size of eQVzz/h, for the isotope's tabulated quadrupole moment Q (Stone, IAEA, INDC(NDS)-0833, 2021). A site's number counts its element's sites in the structure's order.", "Spin–orbit coupling is left out, which can move the gradients at and beside In. In our tests it moved some heavy elements' by next to nothing, and Bi's in Bi₂Se₃ by over half."], "caution": "Some of these results are doubtful; see the notes after them.", "values": {"sites": {"Zn": {"Vzz_1e21_V_per_m2": -2.82, "asymmetry": 0.29, "isotope": "67Zn", "quadrupole_coupling_size_MHz": 8.31, "highest_NQR_line_MHz": 2.45}, "In": {"Vzz_1e21_V_per_m2": -6.91, "asymmetry": 0.59, "isotope": "115In", "quadrupole_coupling_size_MHz": 129, "highest_NQR_line_MHz": 20.9}, "Ga1": {"Vzz_1e21_V_per_m2": 5.22, "asymmetry": 0.75, "Vzz_axis": "at 78° to its shortest bond (to Zn)", "isotope": "69Ga", "quadrupole_coupling_size_MHz": 21.6, "highest_NQR_line_MHz": 11.8}, "Ga2": {"Vzz_1e21_V_per_m2": 2.57, "asymmetry": 0.75, "Vzz_axis": "at 82° to its shortest bond (to Zn)", "isotope": "69Ga", "quadrupole_coupling_size_MHz": 10.6, "highest_NQR_line_MHz": 5.8}}}, "structure": {"cell": {"a": 9.848, "b": 3.96, "c": 7.014, "beta": 94.36}, "sites": [["Zn", "4i", 0.0808, 0, 0.6461], ["In", "4i", 0.3639, 0, 0.6686], ["Ga", "2a", 0, 0, 0], ["Ga", "4i", 0.3226, 0, 0.1143]], "relaxed_in": "r²SCAN", "starting_structure": "a calculated one from the Alexandria database"}, "ground_state": {"method": "r²SCAN", "program": "dft", "energy_above_hull_meV_per_atom": 98, "magnetic_order": "none"}, "notes_on_the_results": {"notes": ["By Löwdin's projections, Ga1's p orbital along the axis of Vzz holds 0.60 electrons, and the two across it 0.74 each on average; Ga2's p orbital along the axis of Vzz holds 0.60 electrons, and the two across it 0.72 each on average. These counts move charge from anions to cations, so they compare only between sites with like neighbours, and to about 0.03 electron. In our tests an imbalance of under 0.2 electron followed the gradient poorly.", "At Zn and In, a coarser mesh of k-points may change the gradient by up to a quarter, or by 0.04 × 10²¹ V/m² where it is small."]}, "run_times": {"this_property": ["r²SCAN single point with electric field gradients, 2 runs (7 atoms): 21 s (1,470 k-points) and 37 s (2,904 k-points) on 16 vCPUs (AMD EPYC).", "r²SCAN single point (7 atoms, 750 k-points): 11 s on 16 vCPUs (AMD EPYC).", "Together these used 18 vCPU-minutes."]}}